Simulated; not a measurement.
{"formula": "TaVGe4", "space_group": "C2/m", "property": "plasma frequency and Fermi velocity", "method": {"name": "r²SCAN", "program": "The DFT code and BoltzTraP2 26.3.1", "known_error": "In our tests on 28 metals, its plasma frequencies missed the measured ones by 13% in the median and were mostly too high, most of all in the magnets Fe and FeSn, at 1.7 and 2.6 times the measured."}, "notes": ["BoltzTraP2 interpolated the bands from 614 irreducible k-points. The sums over the Fermi surface are at 300 K, without spin–orbit coupling. The plasma frequency is Drude's, unscreened. All electrons are taken to have one mean free path λ, which isn't calculated. Correlations that make electrons heavier are left out."], "structure": {"cell": {"a": 8.973, "b": 3.321, "c": 6.643, "beta": 111.7}, "sites": [["Ta", "2a", 0, 0, 0], ["V", "2c", 0, 0, 0.5], ["Ge", "4i", 0.3377, 0, 0.1781], ["Ge", "4i", 0.3387, 0, 0.6603]], "relaxed_in": "r²SCAN", "starting_structure": "a calculated one from the Alexandria database"}, "values": {"plasma_frequency_eV": 5.03, "rms_fermi_velocity_1e5_m_per_s": 6.79, "resistivity_times_mean_free_path_1e-16_ohm_m2": 14.0, "lowest_plasma_frequency_eV": 3.99, "highest_plasma_frequency_eV": 5.49, "resistivity_times_mean_free_path_along_best_axis_1e-16_ohm_m2": 12.0, "resistivity_times_mean_free_path_along_worst_axis_1e-16_ohm_m2": 19.4}, "ground_state": {"method": "r²SCAN", "program": "dft", "energy_above_hull_meV_per_atom": 137, "magnetic_order": "none"}, "notes_on_the_results": {"notes": ["The plasma frequency is 5.49 eV at 2° from c, 5.46 along b and 3.99 at 2° from the normal to the bc plane, with a root mean square of 5.03. On their own k-mesh, these sums have 0.32 states per eV and atom at the Fermi level.", "The resistivity times λ is 12.0 × 10⁻¹⁶ Ω m² along b, 12.5 along c and 19.4 normal to the bc plane, with a harmonic mean of 14.0."]}, "run_times": {"this_property": ["r²SCAN single point with band energies (6 atoms, 480 k-points, bands at 256 k-points): 16 s on 4 vCPUs (AMD EPYC).", "r²SCAN single point with band energies, 2 runs (6 atoms, 480 k-points): 8 s (bands at 320 k-points) and 9 s (bands at 614 k-points) on 16 vCPUs (AMD EPYC).", "BoltzTraP2, band interpolation and Boltzmann transport, 2 runs (6 atoms, 4 bands): 8 s (256 irreducible k-points) and 9 s (614 irreducible k-points) on 4 vCPUs (AMD EPYC).", "Together these used 6.7 vCPU-minutes."]}}